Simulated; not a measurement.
{"formula": "C5H17N2NaO11P2", "space_group": "P-1", "property": "refractive index and optical absorption", "method": {"name": "r²SCAN+rVV10 by independent particles, moved to HSE06's gap, without excitons, local fields, phonons or spin–orbit coupling", "program": "dft", "known_error": "In our tests on 54 crystals with direct gaps over 1.2 eV, it missed the refractive index measured below the gap by 3% on average, while Abbe numbers were about a quarter too high, and absorption near the edge was often only half the measured."}, "notes": ["Local fields would lower the index and the absorption most for light polarised perpendicular to its chains.", "Coordinates of k are in the reciprocal axes of the conventional cell.", "The remaining notes are on the crystal's structure and ground state.", "The gap in r²SCAN+rVV10 is typically 20 to 30% too narrow, by our tests."], "values": {"refractive_index_at_long_wavelengths": 1.6, "electronic_permittivity": 2.55, "refractive_index_at_589_nm": 1.61, "refractive_index_at_589_nm_by_polarisation": {"at 18° from b": 1.54, "at 25° from c": 1.64, "at 31° from a": 1.65}, "birefringence_at_long_wavelengths": 0.104, "birefringence_at_589_nm": 0.113, "abbe_number": 55, "onset_of_direct_absorption_at_1_per_μm_eV": 5.73, "onset_above_band_gap_eV": 0.06, "onset_of_direct_absorption_at_10_per_μm_eV": 5.93, "direct_absorption_at_589_nm_per_μm": 0, "efficiency_of_an_ideal_solar_cell_0.5_μm_thick_by_direct_absorption_percent": 0.0}, "structure": {"cell": {"a": 6.609, "b": 6.527, "c": 15.387, "alpha": 83.9, "beta": 83.36, "gamma": 85.95}, "sites": [["Na", "2i", 0.1524, 0.2886, 0.0542], ["C", "2i", 0.0599, 0.2057, 0.3987], ["C", "2i", 0.0844, 0.2378, 0.483], ["C", "2i", 0.2172, 0.1688, 0.3239], ["C", "2i", 0.2448, 0.7317, 0.5297], ["C", "2i", 0.3287, 0.3654, 0.2857], ["P", "2i", 0.1411, 0.5577, 0.2411], ["P", "2i", 0.4616, 0.7098, 0.7966], ["O", "2i", -0.0077, 0.0047, 0.1348], ["O", "2i", 0.019, 0.6539, 0.3166], ["O", "2i", 0.0241, 0.4493, 0.1823], ["O", "2i", 0.2076, 0.6409, 0.0039], ["O", "2i", 0.2704, 0.7291, 0.1821], ["O", "2i", 0.3221, 0.8684, 0.7489], ["O", "2i", 0.3288, 0.1428, 0.9303], ["O", "2i", 0.3477, 0.5041, 0.8203], ["O", "2i", 0.3763, 0.2366, 0.6489], ["O", "2i", 0.414, 0.4367, 0.3567], ["O", "2i", 0.46, 0.2236, 0.1232], ["N", "2i", 0.1059, 0.7234, 0.4746], ["N", "2i", 0.1472, 0.7757, 0.607], ["H", "2i", 0.1035, 0.0648, 0.8954], ["H", "2i", 0.1013, 0.9413, 0.8172], ["H", "2i", 0.1257, 0.6873, 0.41], ["H", "2i", 0.1512, 0.1035, 0.2721], ["H", "2i", 0.2187, 0.7978, 0.662], ["H", "2i", 0.1716, 0.85, 0.1666], ["H", "2i", 0.2191, 0.2368, 0.5163], ["H", "2i", 0.191, 0.5219, 0.8166], ["H", "2i", 0.2405, 0.6736, 0.0605], ["H", "2i", 0.2337, 0.2892, 0.6626], ["H", "2i", 0.3269, 0.6786, 0.9633], ["H", "2i", 0.3334, 0.0561, 0.3479], ["H", "2i", 0.3753, 0.2564, 0.8878], ["H", "2i", 0.3825, 0.1102, 0.6892], ["H", "2i", 0.4073, 0.7076, 0.515], ["H", "2i", 0.4177, 0.0222, 0.9153], ["H", "2i", 0.4881, 0.5649, 0.3391]], "relaxed_in": "r²SCAN+rVV10", "starting_structure": "a measured one from the Crystallography Open Database"}, "ground_state": {"method": "r²SCAN+rVV10", "program": "dft", "energy_above_hull_meV_per_atom": 133, "magnetic_order": "none"}, "notes_on_the_results": {"notes": ["Every transition is moved up by 1.10 eV, which makes the least direct gap 5.73 eV, as in HSE06. The band gap in HSE06 is 5.67 eV, and without phonons nothing is absorbed between the two.", "The transition across r²SCAN+rVV10's least direct gap, at the zone-boundary point k = (0, 0.5, 0), is weak: its Kane energy 2|p|²/m is 0.26 eV, as a mean over polarisations. The first transition at that point whose mean Kane energy is 1 eV or more lies 0.76 eV higher.", "Some polarisation reaches 1 per μm at 5.73 eV, and at 6.90 eV all of them do, a spread of 1.17 eV. The first polarisation lies at 14° from a and the last at 17° from b, 79° apart.", "Up to 13 eV, the mean ε₂, smoothed by 0.1 eV, has 6 peaks, of which the lowest in energy and the most prominent are 0.80 at 6.2 eV, 1.3 at 6.9 eV, 0.93 at 7.4 eV and 1.9 at 9.3 eV.", "The onsets share the error of HSE06's gap. In our tests on crystals other than halides to which it gave 4 to 6 eV, HSE06 missed 14 measured band gaps by 0.4 eV on average, nearly always too narrow, and 28 edges of absorption by as much, either way."]}, "run_times": {"this_property": ["HSE06 single point with band energies (76 atoms, 12 k-points, bands at 7 k-points): 57 s on 32 vCPUs (Intel Xeon).", "r²SCAN+rVV10 single point with independent-particle optics (76 atoms, 32 k-points, 16-point k-mesh for the optics, 301 bands, k·p interpolation between the k-points): 94 s on 16 vCPUs (Intel Xeon).", "r²SCAN+rVV10 single point with independent-particle optics (76 atoms, 32 k-points, 1 k-point for the optics, 117 empty bands): 58 s on 16 vCPUs (Intel Xeon).", "Together these used 71 vCPU-minutes."]}}